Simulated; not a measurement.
{"property": "XPS core-level shifts at a defect", "host": "monoclinic HfO₂", "formula": "HfO2", "space_group": "P2_1/c", "defect": "S on a site of O next to Sr on a site of Hf", "symbol": "S_O–Sr_Hf(-2)", "charge": -2, "series": ["Core-level shifts of S in monoclinic HfO₂", "Core-level shifts of Sr in monoclinic HfO₂", "Core-level shifts of the host's atoms around a guest on a site of O next to Sr on a site of Hf in monoclinic HfO₂"], "method": "Every value is calculated by DFT, and not measured, in the plane-wave PAW program VASP 6.6.1. The cell has 144 sites, on a lattice from r²SCAN in our DFT code, with one mean-value k-point, a cutoff of 410 eV and the PAW files Hf_sv_GW, O, S_GW and Sr_sv. The start is the lowest state of this charge in an earlier search of many sites, shapes and spins, in r²SCAN and HSE06. Its relaxation is in the meta-GGA r²SCAN, as a closed shell. That state's bonds, charges and core levels are used to choose at most three atoms, within 5.5 Å of the defect. On that structure, r²SCAN, the screened hybrid HSE06 and the GGA PBEsol give each one's binding energy as the difference of two total energies (ΔSCF), without and with a whole core hole. Its electron leaves the cell, the valence electrons relax, and the atoms and the other core electrons are held. The hole has no spin, and there is no spin–orbit coupling. Such an energy holds a constant of the PAW file, so only its shift is given, from a reference in the same supercell. Our own code aligns each cell with the perfect one by its far atoms' core levels, and takes out the potential of a charged defect's images, as Kumagai and Oba's point charges (Phys. Rev. B 89, 195205) in the crystal's calculated static permittivity. Bader charges are from critic2, with the smooth valence density summed in the whole density's basins, so they can differ from all-electron ones. The warm-ups start from neutral atoms' density, which in a charged cell draws a harmless warning from VASP's mixer (BRMIX).", "definitions": "A positive shift is to a higher binding energy. It's that between two peaks of one sample, with one Fermi level, in the limit of few defects. A defect that moves the Fermi level also moves all the peaks together, which isn't counted. A charged defect's own potential is counted, with no screening by free carriers or by a nearby defect of the other sign. The initial-state part is from the Kohn–Sham core level in the ground state, and the screening part is the rest, which is negative where the electrons screen the hole better than at the reference. The final state is the one that an SCF with a closed shell reached, and there are no satellites, widths or intensities. Few atoms lie beside a dilute defect, so a shift doesn't show that its peak could be seen. A small v is a vacancy.", "lab_check": "This method missed its lab check, whose mark was a mean miss of 25%. On 36 shifts of a host's atom with one or two known bonds changed, r²SCAN's mean miss was 0.63 eV, or 56% of the measured shifts' mean size (59% in HSE06 and 52% in PBEsol). Of the 34 that were measured at 0.3 eV or more, it gave 33 the right sign and 1 almost no shift, but it gave the smaller shift of Si–H in silicon the wrong sign. All are lines of O, C, Si, Ge or As, so no metal's line was checked, and none was measured at a lone defect in a bulk crystal. They are of the same bond at a surface, at an interface or in a film, where its strain, screening and charge differ. Our shift was too large in 13 of the 14 where our defect was charged (mostly O–H), and too small in 15 of the 22 where it was neutral. On 6 shifts between two forms of a guest, mostly in heavily doped or implanted samples, r²SCAN's mean miss was 2.55 eV (89%), with every sign right. Most of that miss is from two shifts in SiO₂ between forms of opposite charge, which it made about 2.5 times too large.", "known_error": "In our tests in r²SCAN, a cell about twice as large moved 35 shifts at 16 charged defects by a mean 0.02 eV (1.5% of their mean size) and at most 0.08, and 12 shifts at 6 neutral ones by a mean 0.04 eV (6%) and at most 0.15, at a deep defect in silicon. A cutoff of 600 eV with harder PAW files for the light elements moved 20 shifts by a mean 0.01 eV (0.7%). Like atoms' core levels in the perfect cells differ by up to 0.04 eV, and mostly by under 0.01, so a shift of under 0.1 eV means little. Searching 61 defects again, with three times the random moves, found a lower state at 7 of their 183 stable charges (4%).", "notes": ["In our tests on a few gas molecules, the frozen core of this PAW file for S made S 2p shifts about 6% larger than all-electron ΔSCF's in PySCF.", "In our tests on a few gas molecules, this PAW file for Hf, with its frozen core, made Hf 4f shifts from the HfO₂ molecule's line about 0.3 eV (19%) larger than all-electron ΔSCF's in PySCF."], "lines": [{"line": "S 2p", "atom": "S1", "which": "the defect's own S", "neighbours_in_r²SCAN": "4 Hf at 2.39 to 3.17 Å, 7 O at 2.64 to 2.98 Å and 1 Sr at 2.77 Å", "Bader_charge_in_r²SCAN_e": -1.16, "against": "the line of S_O(0) in the same crystal", "shift_eV": {"r²SCAN": -0.61, "HSE06": -0.64, "PBEsol": -0.58}, "agreement_between_methods": "The three methods agree on the sign. They span 0.06 eV, or 10% of their mean size.", "parts_in_r²SCAN_eV": {"initial_state": -0.59, "screening": -0.02}, "alignment_and_images_included_in_r²SCAN_eV": -0.4, "reference_sites_in_r²SCAN": [{"neighbours": "5 Hf at 2.37 to 3.18 Å and 8 O at 2.68 to 3.00 Å", "Bader_charge_e": -1.11}]}, {"line": "Sr 3d", "atom": "Sr2", "which": "the defect's own Sr", "neighbours_in_r²SCAN": "6 O at 2.28 to 2.51 Å and 1 S at 2.77 Å", "Bader_charge_in_r²SCAN_e": 1.56, "against": "the line of Sr_Hf(-2) in the same crystal", "shift_eV": {"r²SCAN": 0.18, "HSE06": 0.19, "PBEsol": 0.15}, "agreement_between_methods": "The three methods agree on the sign. They span 0.04 eV, or 23% of their mean size.", "parts_in_r²SCAN_eV": {"initial_state": 0.26, "screening": -0.08}, "alignment_and_images_included_in_r²SCAN_eV": 0.09, "reference_sites_in_r²SCAN": [{"neighbours": "7 O at 2.27 to 2.46 Å", "Bader_charge_e": 1.57}]}, {"line": "Hf 4f", "atom": "Hf7", "which": "the Hf whose bonds the defect changes most, or one of several such, which is on or near a site of its own, 2.4 Å from the nearest part of the defect", "neighbours_in_r²SCAN": "6 O at 2.03 to 2.23 Å and 1 S at 2.42 Å", "Bader_charge_in_r²SCAN_e": 2.53, "against": "the line of Hf in the perfect crystal", "shift_eV": {"r²SCAN": -0.69, "HSE06": -0.69, "PBEsol": -0.68}, "agreement_between_methods": "The three methods agree on the sign. They span 0.01 eV, or 1% of their mean size.", "parts_in_r²SCAN_eV": {"initial_state": -0.5, "screening": -0.19}, "alignment_and_images_included_in_r²SCAN_eV": -0.32, "reference_sites_in_r²SCAN": [{"neighbours": "7 O at 2.04 to 2.25 Å", "Bader_charge_e": 2.65}]}], "structure_in_r²SCAN": {"shape": "One S lies 0.94 Å from a 3-fold site of O, with 3 Hf at 2.39 to 2.80 Å, 7 O at 2.64 to 2.98 Å and 1 Sr at 2.77 Å. One Sr lies on a 7-fold site of Hf, with 6 O at 2.28 to 2.51 Å and 1 S at 2.77 Å. Those two atoms are 2.77 Å apart. The site of O that holds S is of kind 2 of 2, which has 3 Hf at 2.04 to 2.14 Å in the perfect crystal.", "largest_force_eV_per_Å": 0.03, "triplet_above_the_closed_shell_at_this_structure_and_k_point_eV": 3.84, "nearest_and_most_shifted_atoms": {"columns": "atom, x, y and z (Å from the defect's middle), Bader charge (e), and initial-state shift (eV; Hf 4f, O 1s, S 2p and Sr 3d) from its own site in the perfect crystal, or for one of the defect's own atoms from its reference", "rows": ["S1 0.221 -0.155 1.359 -1.16 -0.59", "Sr2 -0.221 0.155 -1.359 +1.56 +0.26", "O3 0.959 -1.671 -2.051 -1.29 -1.01", "O4 1.813 1.147 -0.975 -1.29 -0.90", "O5 -1.016 1.691 -2.903 -1.34 -0.77", "Hf6 -0.864 -2.280 1.367 +2.52 -0.48", "Hf7 2.463 0.616 0.877 +2.53 -0.50", "O8 -1.497 1.802 -0.085 -1.33 -0.76", "O9 -1.476 -1.070 -3.081 -1.35 -0.82", "O10 -1.973 -1.229 -0.216 -1.35 -0.83", "O11 1.261 2.274 1.476 -1.29 -0.53", "O12 -0.158 -1.786 3.510 -1.30 -0.58", "Hf13 -1.058 0.023 3.841 +2.62 -0.31", "O14 -1.787 1.552 2.513 -1.35 -0.52", "O15 -2.359 -1.022 2.347 -1.35 -0.49", "O16 2.941 -0.962 2.283 -1.35 -0.35"]}, "references": {"S_O(0)": "One S lies 0.70 Å from a 3-fold site of O, with 4 Hf at 2.37 to 3.05 Å and 8 O at 2.68 to 3.00 Å. The site of O that holds S is of kind 2 of 2, which has 3 Hf at 2.04 to 2.14 Å in the perfect crystal.", "Sr_Hf(-2)": "One Sr lies on a 7-fold site of Hf, with 7 O at 2.27 to 2.46 Å."}, "primitive_cell_Å": ["5.1136 0.0000 -0.0068", "0.0000 5.1816 0.0000", "-0.8647 0.0000 5.2237"], "supercell_matrix": [[-1, 2, -1], [1, 2, 1], [2, -1, -1]], "nearest_image_Å": 12.4}, "run_times": ["r²SCAN relaxation in VASP, with core levels and a triplet's single point, 3 runs (144 atoms): 564 to 1,126 s each on 16 vCPUs (AMD EPYC).", "r²SCAN relaxation of the perfect cell in VASP, with core levels and Bader charges (144 atoms): 341 s on 16 vCPUs (AMD EPYC).", "r²SCAN single point in VASP, and its Bader charges in critic2, 4 runs (144 atoms): 251 to 348 s each on 16 vCPUs (AMD EPYC).", "r²SCAN single points without a core hole and with each, in VASP, from a semilocal warm-up, 5 runs (144 atoms): 305 to 1,295 s each on 16 vCPUs (AMD EPYC, Intel Xeon).", "HSE06 single point without a core hole, in VASP, from a semilocal warm-up, 4 runs (144 atoms): 1,096 to 1,687 s each on 16 vCPUs (AMD EPYC, Intel Xeon).", "HSE06 single point with a core hole, in VASP, from a semilocal warm-up, 8 runs (144 atoms): 1,254 to 2,168 s each on 16 vCPUs (AMD EPYC, Intel Xeon).", "PBEsol single points without a core hole and with each, in VASP, from a semilocal warm-up, 5 runs (144 atoms): 185 to 549 s each on 16 vCPUs (AMD EPYC).", "PBEsol single point without a core hole, in VASP, from a semilocal warm-up (144 atoms): 222 s on 16 vCPUs (AMD EPYC)."]}